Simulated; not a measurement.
{"title": "The binding of Ru–F pairs in Mo", "host": {"structure": "body-centred cubic", "space_group": "Im-3m (229)", "sites_in_the_supercell": 108, "its_shortest_side_Å": 13.4}, "method": "Plane-wave PAW DFT in VASP 6.6.1, at 0 K and with no zero-point energy, in one periodic supercell of the ideal crystal. The learned potential PET-MAD proposed starts, and r²SCAN relaxed them. PBEsol and RPBE are single points on those structures, scaled to each one's own volume, and might themselves prefer others. All three share r²SCAN's corrections for a denser k-mesh and for elastic images. Relaxations were at a fixed lattice, at 420 eV on a 2×2×2 Γ-centred mesh. The pairs' began shaken, and any symmetry that they nearly ended with was then made exact. The guests' values are from final single points at 500 eV, on a 3×3×3 Γ-centred mesh, with Gaussian smearing of 0.2 eV extrapolated to none. The denser mesh is 5×5×5 Γ-centred, with r²SCAN's density held, so VASP warns of its stress and forces, which aren't used. The potential relaxed 24 placings of the pair, and r²SCAN 6 of those: the nearest few, and the potential's lowest. So a lower form, or a bound one further apart, can have been missed. Of the forms that the potential's lowest led to, 2 lay over 0.12 eV above r²SCAN's lowest at the relaxations' settings, and went no further. Sites are compared without the correction for images, with a replaced atom going to the bulk. Alone, Ru was first relaxed without spin, and then given a starting moment in the final point. No lone moment over 0.15 μB lasted, and the pairs ran without spin. A run with spin began with a few cycles of PBEsol+U, which aren't meant to converge, so that its moments started full. No value has a U.", "definitions": "A binding energy is the total energy of the two lone guests' cells, less that of the pair's cell and the perfect one, so it's positive where they attract. It's corrected for each cell's elastic energy with its periodic images, by point dipoles in an anisotropic continuum, from r²SCAN's stresses and stiffness in all three methods. Each guest is on the site that r²SCAN found lowest for it alone, of those listed as tried, and may shift in a pair. Only the lowest place of each sort is given, and another, such as a second kind of void, can lie within 0.03 eV. The host lacks only the atoms that the guests replace. No further vacancy, antisite or third guest takes part, and nothing precipitates, though any of those may lie far lower. Spins are collinear, with no spin–orbit coupling. A relaxation volume is that by which the free crystal would swell, and a moment is that in the atom's own sphere. A guest's neighbours are the host's atoms up to 0.35 Å beyond its nearest. A lone guest's offset of under 0.1 Å from its site may only be left from a shaken start.", "lab_check": "Pairs of two substitutional guests narrowly missed one of our marks against measurements. For five first-neighbour pairs of In in Cu and Ag, measured by perturbed angular correlation (tabulated by Baumvol et al., Phys. Rev. B 22, 5115), r²SCAN's mean error is 0.032 eV, or 29% of their mean binding, where the mark was 30%. But its mean error in their differences is 78% of the mean difference, where the mark was 70%. The sign is right in those five, and in five of six others of In in Ag (measured by Sternik and Królas). The sixth, In–Mn, attracts in the lab, while r²SCAN finds next to no binding. No other host, and no non-metal guest, was checked.", "known_errors": "The cell's size is probably the largest error. Going from 108 to 256 atoms moved r²SCAN's binding energy of the closest pair by 0.004 eV (2%) for Al–Al in Cu and 0.005 (10%) for Cu–Cu in Al, but by 0.08 (48%) for Ti–O in Al, whose greatest fell by 0.06 (60%). So one of under about 0.1 eV may be the cell's, even where the methods agree. Relaxing at the coarser settings can leave 0.02 eV, which is 20% of a weak binding of 0.1 eV. In five cases, denser meshes moved r²SCAN's by up to 0.024 eV (at most 14% of a case's largest), and the other two methods', with the shared correction, by up to 0.04 (at most 42%). In two, a higher cutoff with harder datasets moved them by up to 0.008 eV (5%). Those tests moved a lone guest's relaxation volume by up to 1.3 Å³ (20%). A harder search with the same potential, from another seed, found no lower pair in 6 of 6 cases. All these tests were in Al or Cu, but for one of the self-consistent mesh in Mo. Halving the smearing moves a binding energy by 0.005 eV on average (5% of a weak one), and by up to 0.025. No second code has repeated these values.", "host's_volume_per_atom_Å³": {"r²SCAN": 15.7, "PBEsol": 15.36, "RPBE": 16.04}, "lone_guests_in_r²SCAN": {"Ru": {"site": "in place of Mo", "neighbours_Å": "8 Mo at 2.75", "off_its_site_Å": 0.0, "Bader_charge": -0.84, "moment_μB": 0.0, "relaxation_volume_Å³": -1.8, "principal_elastic_dipoles_eV": [-3.1, -3.1, -3.1]}, "F": {"site": "off-centre in a vacancy of Mo", "other_sites_tried_eV_above_it": {"between the sites": 0.39}, "neighbours_Å": "1 Mo at 2.18, 4 Mo at 2.34", "off_its_site_Å": 1.05, "Bader_charge": -0.79, "relaxation_volume_Å³": -1.5, "principal_elastic_dipoles_eV": [-3.2, -2.1, -2.1]}}, "pairs": [{"distance_Å": 2.66, "binding_energy_eV": {"r²SCAN": 0.368, "PBEsol": 0.338, "RPBE": 0.337}, "of_which_the_corrections_eV": {"for_images": 0.002, "to_the_densest_mesh": -0.014}, "r²SCAN": {"their_sites'_distance_Å": 2.73, "shared_neighbours": 1, "change_in_relaxation_volume_Å³": 0.4, "host's_largest_move_Å": 0.09, "Ru": {"neighbours_Å": "1 Mo at 2.56, 1 Mo at 2.63, 2 Mo at 2.71, 2 Mo at 2.78, 1 Mo at 2.90", "off_its_site_Å": 0.2, "Bader_charge": -0.74}, "F": {"neighbours_Å": "1 Mo at 2.17, 1 Mo at 2.18, 2 Mo at 2.31", "off_its_site_Å": 1.06, "Bader_charge": -0.78}}}, {"distance_Å": 3.3, "binding_energy_eV": {"r²SCAN": 0.28, "PBEsol": 0.261, "RPBE": 0.25}, "of_which_the_corrections_eV": {"for_images": 0.002, "to_the_densest_mesh": 0.013}, "r²SCAN": {"their_sites'_distance_Å": 3.15, "shared_neighbours": 2, "change_in_relaxation_volume_Å³": -0.2, "host's_largest_move_Å": 0.07, "Ru": {"neighbours_Å": "2 Mo at 2.72, 2 Mo at 2.73, 4 Mo at 2.75", "off_its_site_Å": 0.04, "Bader_charge": -0.88}, "F": {"neighbours_Å": "1 Mo at 2.19, 2 Mo at 2.30, 2 Mo at 2.39", "off_its_site_Å": 1.03, "Bader_charge": -0.79}}}, {"distance_Å": 3.45, "binding_energy_eV": {"r²SCAN": 0.423, "PBEsol": 0.381, "RPBE": 0.372}, "of_which_the_corrections_eV": {"for_images": 0.002, "to_the_densest_mesh": -0.001}, "r²SCAN": {"their_sites'_distance_Å": 2.73, "shared_neighbours": 0, "change_in_relaxation_volume_Å³": -0.2, "host's_largest_move_Å": 0.1, "Ru": {"neighbours_Å": "1 Mo at 2.68, 1 Mo at 2.72, 1 Mo at 2.73, 4 Mo at 2.74", "off_its_site_Å": 0.03, "Bader_charge": -0.79}, "F": {"neighbours_Å": "1 Mo at 2.18, 1 Mo at 2.30, 2 Mo at 2.35, 1 Mo at 2.36", "off_its_site_Å": 1.05, "Bader_charge": -0.79}}}, {"distance_Å": 3.75, "binding_energy_eV": {"r²SCAN": 0.067, "PBEsol": 0.059, "RPBE": 0.058}, "of_which_the_corrections_eV": {"for_images": 0.001, "to_the_densest_mesh": 0.002}, "r²SCAN": {"their_sites'_distance_Å": 4.46, "shared_neighbours": 2, "change_in_relaxation_volume_Å³": 0.2, "host's_largest_move_Å": 0.09, "Ru": {"neighbours_Å": "2 Mo at 2.74, 4 Mo at 2.75, 2 Mo at 2.78", "off_its_site_Å": 0.01, "Bader_charge": -0.83}, "F": {"neighbours_Å": "1 Mo at 2.17, 2 Mo at 2.33, 2 Mo at 2.35", "off_its_site_Å": 1.08, "Bader_charge": -0.79}}}], "greatest_binding_energy_of_these_eV": {"r²SCAN": 0.423, "PBEsol": 0.381, "RPBE": 0.372}, "the_methods'_agreement": {"the_closest_form": "attracts in r²SCAN, PBEsol and RPBE", "each_method's_lowest_form": "attracts in r²SCAN, PBEsol and RPBE", "methods_that_prefer_another_form_than_r²SCAN's_by_over_0.02_eV": "none"}, "pairing_constant": {"about": "The number of pairs over the product of the lone guests' numbers, all three counted per host atom, in a dilute solution at equilibrium. It's summed over the listed forms that bind, each by its number of orientations, and has no vibrational or magnetic entropy, so it's good only to an order of magnitude at best. It's less sure where a lone guest rattles on its site, as F does in Cu, whose 24 orientations could as well count as one. The guests may not move fast enough to reach it.", "log10_at_100_°C": {"r²SCAN": 6.4, "PBEsol": 5.9, "RPBE": 5.8}, "log10_at_400_°C": {"r²SCAN": 3.9, "PBEsol": 3.7, "RPBE": 3.6}}, "atoms_near_r²SCAN's_lowest_pair_Å": "Ru 0.00 0.00 0.00; F -2.63 1.58 -1.58; Mo -4.81 1.60 -1.60; Mo -3.08 -0.02 0.02; Mo -3.12 3.21 0.03; Mo -3.12 -0.03 -3.21; Mo -3.12 3.21 -3.21; Mo 1.56 -1.55 1.55; Mo -1.60 -1.56 1.56; Mo 1.53 1.60 -1.60; Mo -1.56 1.60 1.57; Mo -1.56 -1.57 -1.60; Mo 1.57 1.61 1.56; Mo 1.57 -1.56 -1.61; Mo 0.00 -3.12 -0.01; Mo 0.00 0.01 3.12; Mo 3.13 0.02 -0.02; Mo -0.02 3.14 -0.02; Mo -0.02 0.02 -3.14; Mo -1.56 1.60 -4.76; Mo -1.56 4.76 -1.60", "doubts": ["Some of these results are doubtful; see the notes after them."], "notes_on_the_results": {"doubts": ["Alone, F is in effect an interstitial bound to a vacancy, so part of a binding may be to the vacancy."]}, "run_times": ["a reference's energy against its size, by r²SCAN in VASP (1 atoms): 62 s on 32 vCPUs (AMD EPYC).", "a reference's energy against its size, by PBEsol in VASP (1 atoms): 46 s on 32 vCPUs (AMD EPYC).", "a reference's energy against its size, by RPBE in VASP (1 atoms): 48 s on 32 vCPUs (AMD EPYC).", "a relaxation by r²SCAN at the quick settings, in VASP, 12 runs (108 to 109 atoms): 2,053 to 11,362 s each on 32 vCPUs (AMD EPYC, Intel Xeon).", "the strained host, for its stiffness, by r²SCAN in VASP, 6 runs (1 atoms): 311 to 1,766 s each on 32 vCPUs (AMD EPYC).", "tests of the perfect cell for a distortion and a moment, by r²SCAN in VASP (108 atoms): 12,443 s on 32 vCPUs (AMD EPYC).", "a single point by r²SCAN at the final settings, and on a denser mesh with its density held, in VASP, 8 runs (108 to 109 atoms): 3,736 to 14,479 s each on 32 vCPUs (AMD EPYC, Intel Xeon).", "a search with the learned potential PET-MAD, 6 runs: 55 to 120 s each on 8 vCPUs (AMD EPYC).", "a single point by PBEsol at the final settings, in VASP, 7 runs (108 atoms): 833 to 2,959 s each on 32 vCPUs (AMD EPYC).", "a single point by RPBE at the final settings, in VASP, 7 runs (108 atoms): 1,161 to 4,601 s each on 32 vCPUs (AMD EPYC, Intel Xeon)."]}